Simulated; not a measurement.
{"reaction": "Ru(tBu-amd)2(CO)2 + NH3 → Ru(NH2)(tBu-amd)(CO)2 + HtBu-amd", "what": "Exchange of tBu-amd in dicarbonylbis(N,N'-di-tert-butylacetamidinato)ruthenium with NH3, in the gas", "ligands": {"tBu-amd": "N,N'-di-tert-butylacetamidinato", "CO": "carbonyl", "NH2": "amido"}, "about": "Each species is calculated as one uncharged molecule in vacuum, in its lowest form found, whatever its form in a real solid, liquid or vapour. Molecules are chosen to fill series, and some have never been made.", "series": ["Exchange of X in Ru(CO)2X2 with NH3, in the gas"], "method": {"program": "The DFT code, in Gaussian basis sets, with all electrons and scalar relativity (X2C).", "structures": "Shapes, conformers and spins were searched with the learned potential OrbMol-v2. The lowest few of each spin were then relaxed in PBE0-D3(BJ), which also gave the harmonic vibrations. That used x2c-TZVPPall on C and H, and the energies' basis on other atoms.", "energies": "Single points on those structures, each with a search for lower electronic states, in x2c-TZVPPall (quadruple zeta from K on) with added diffuse functions, and with no counterpoise correction. Open shells are unrestricted, and so is a singlet where that lowers it. Each species has the spin that is lowest in ωB97M-V, which is the main method. ωB97M(2) is a double hybrid. Its second-order term can fail badly for a partly filled d shell, above all in the first row.", "thermal_terms": "An ideal gas at 1 bar, of rigid rotors with PBE0-D3(BJ)'s unscaled harmonic vibrations. The entropy of modes under about 100 cm⁻¹ is damped by Grimme's formula. Only one conformer counts, so entropies and free energies of floppy molecules are rough. All the methods share these terms, and the spin–orbit shift.", "charges_and_bond_orders": "Intrinsic charges and spin populations come from the DFT code's own form of intrinsic atomic orbitals, and bond orders are Wiberg–Mayer indices in similar orbitals.", "spin_orbit_coupling": "Its shift is that of self-consistent two-component PBE0, in a triple-zeta basis with spin–orbit core potentials on heavy atoms. A light degenerate radical has its first-order lowering instead, and a free F, Cl or Br atom has its hydride's shift plus that lowering (an atom's from the DFT code's built-in PBE atom)."}, "check_against_measurements": "This reaction counts as unchecked, as the check had too few cases like it. On 30 measured exchange enthalpies (nearly all the mean, per ligand, of replacing all of a centre's halides, methyls or hydrides with HF or water), ωB97M-V is off by a mean of 5 kJ/mol (11%), and passes the marks that were set beforehand.", "check_of_the_search": "Of 139 random reactions that were searched again, with 2.5 times the effort and other random starts, 0 of 263 species and 2 of 32 saddles came out over 4 kJ/mol lower. The largest fall in a barrier was 41 kJ/mol (13%). The reaction enthalpies moved by a mean of 0.1 kJ/mol (0.04%). That leaves out 1 whose repeat hadn't ended.", "products_less_reactants": {"enthalpy_at_298_K_kJ_per_mol": {"ωB97M-V": 134.1, "PBE0-D3(BJ)": 112.4, "r²SCAN-D4": 109.2, "ωB97M(2)": 138.4}, "agreement": "The 4 values agree on its sign. They span 29 kJ/mol, or 22% of ωB97M-V's.", "its_parts_kJ_per_mol": {"ωB97M-V electronic energy": 133.4, "spin–orbit shift": 0.0, "PBE0-D3(BJ) zero-point energy": 4.0, "heating to 298 K": -3.3}, "PBE0-D3(BJ)_entropy_at_298_K_J_per_mol_K": 85, "ωB97M-V_Gibbs_energy_at_1_bar_kJ_per_mol": {"298 K": 109, "500 K": 91, "700 K": 74}, "D3(BJ)_dispersion's_part_of_PBE0's_value_kJ_per_mol": 44.9}, "barrier": {"path": "One step, in the reactant's spin, in which one molecule of the co-reactant binds to the centre, and passes a hydrogen to the leaving ligand's donor atom. No other mechanism was searched, and one may be faster. Any complex of the two reactants isn't calculated here. Where a Lewis acid meets a base such as NH3 or H2O, the barrier from their complex can be higher by 100 kJ/mol or more.", "search": "It's the lowest found in 48 tries with the learned potential OrbMol-v2, refined in PBE0-D3(BJ). Only the potential's own saddle, which lies close by, was followed downhill to both sides.", "check_against_measurements": "This kind of step is unchecked, as the check had no such case. A check on 9 measured activation energies (of β-hydride elimination from alkyls of B, Al and Ga, and of the decay of SiH4, Si2H6 and GeH4) missed its marks, as only 5 gave a saddle in PBE0. With ωB97M-V added for such saddles, 9 of the same cases give one, and ωB97M-V is off by a mean of 10 kJ/mol (6.3%), and most on Si2H6, whose saddle lies under its products. Its changes between like molecules are 83% off, and too few are clear for a verdict.", "notes": ["In enthalpy the saddle lies below the separate products, so parting those takes more than this barrier."], "from_the_separate_reactants_to_the_saddle_without_tunnelling": {"enthalpy_at_298_K_kJ_per_mol": {"ωB97M-V": 70.8, "PBE0-D3(BJ)": 61.0, "r²SCAN-D4": 55.8, "ωB97M(2)": 72.9}, "agreement": "The 4 values agree on its sign. They span 17 kJ/mol, or 24% of ωB97M-V's.", "its_parts_kJ_per_mol": {"ωB97M-V electronic energy": 75.2, "spin–orbit shift": 0.0, "PBE0-D3(BJ) zero-point energy": 2.3, "heating to 298 K": -6.7}, "PBE0-D3(BJ)_entropy_at_298_K_J_per_mol_K": -167, "ωB97M-V_Gibbs_energy_at_1_bar_kJ_per_mol": {"298 K": 121, "500 K": 155, "700 K": 188}, "D3(BJ)_dispersion's_part_of_PBE0's_value_kJ_per_mol": -11.5}, "saddle_in_PBE0-D3(BJ)": {"imaginary_wavenumber_cm⁻¹": 802, "breaking": [{"bond": "N–H", "length_Å": 1.247, "order": 0.46}, {"bond": "Ru–N", "length_Å": 3.206, "order": 0.0}], "forming": [{"bond": "N–H", "length_Å": 1.268, "order": 0.42}, {"bond": "Ru–N", "length_Å": 2.114, "order": 0.42}], "moving_hydrogen's_intrinsic_charge_e": 0.29, "centre's_intrinsic_charge_e": 0.8, "atoms_Å": "Ru 0.000 0.000 0.000; C 0.891 -2.727 -1.944; C 1.282 -3.015 -0.500; C 2.811 -3.102 -0.452; C 0.648 -4.358 -0.124; N 0.779 -1.922 0.330; C 0.780 -1.834 1.652; C 1.245 -2.920 2.576; N 0.311 -0.656 2.037; C -0.185 -0.320 3.374; C -1.029 0.941 3.235; C 0.960 -0.001 4.337; C -1.092 -1.409 3.954; H 1.205 -3.554 -2.583; H -0.189 -2.610 -2.039; H 1.374 -1.821 -2.306; H 3.190 -3.311 0.548; H 3.248 -2.160 -0.789; H 3.167 -3.895 -1.113; H -0.438 -4.262 -0.093; H 0.987 -4.735 0.839; H 0.903 -5.109 -0.875; H 1.520 -2.515 3.543; H 0.456 -3.658 2.726; H 2.108 -3.438 2.167; H -0.429 1.751 2.828; H -1.871 0.769 2.564; H -1.417 1.240 4.211; H 1.563 0.810 3.931; H 0.563 0.318 5.304; H 1.616 -0.853 4.515; H -1.863 -1.682 3.231; H -0.552 -2.310 4.239; H -1.590 -1.032 4.851; C 1.964 3.926 3.290; C 2.422 3.372 1.937; C 3.065 4.467 1.074; C 3.536 2.358 2.231; N 1.393 2.614 1.226; C 0.204 3.011 0.811; C -0.208 4.431 1.127; N -0.616 2.152 0.193; C -1.867 2.685 -0.435; C -1.515 3.543 -1.659; C -2.798 3.422 0.559; C -2.772 1.577 -0.975; H 1.252 4.745 3.208; H 2.828 4.297 3.845; H 1.499 3.134 3.880; H 2.404 5.303 0.852; H 3.392 4.040 0.124; H 3.943 4.874 1.583; H 3.152 1.515 2.804; H 3.959 1.969 1.304; H 4.336 2.832 2.801; H 0.663 5.038 1.325; H -0.761 4.905 0.329; H -0.833 4.441 2.021; H -1.070 2.911 -2.430; H -0.804 4.338 -1.445; H -2.416 3.998 -2.078; H -2.604 4.484 0.668; H -2.730 2.956 1.543; H -3.831 3.327 0.223; H -3.204 0.986 -0.170; H -3.600 2.057 -1.500; H -2.283 0.920 -1.686; C -1.678 -0.803 0.147; O -2.598 -1.476 0.251; C -0.064 0.196 -1.832; O -0.072 0.323 -2.972; N 2.039 0.555 -0.043; H 1.828 1.580 0.636; H 2.583 -0.164 0.413; H 2.449 0.731 -0.950"}}, "repeat_with_ωB97M-V's_structures": {"reaction": {"enthalpy_at_298_K_kJ_per_mol": {"ωB97M-V": 132.7, "PBE0-D3(BJ)": 114.0, "r²SCAN-D4": 108.8, "ωB97M(2)": 135.7}, "change_from_the_first_kJ_per_mol": {"ωB97M-V electronic energy": -0.6, "zero-point energy": -1.4}}}, "rates": {"method": "Transition-state theory for this one path, with no tunnelling or recrossing, for a free precursor molecule in 100 Pa of the co-reactant. It's capped where the step or its reverse would outrun the collisions of hard spheres 5 Å across. Where the two bind by over about 90 kJ/mol, most of the precursor can be held as their complex, and reacts more slowly than this. It's the forward rate alone, in the high-pressure limit, so a small molecule at a reactor's pressure can be far slower, and a surface far faster. The rates aren't checked against measurements, and an error of 10 kJ/mol changes one 8-fold at 300 °C. The methods share their entropies, whose error can be tenfold too, and isn't in the spread.", "200 °C": {"log10_of_the_rate_per_s": {"ωB97M-V": -6.6, "PBE0-D3(BJ)": -5.5, "r²SCAN-D4": -4.9, "ωB97M(2)": -6.8}, "spread_across_methods_in_powers_of_ten": 1.9, "in_ωB97M-V": {"set_by": "the saddle", "ΔH_kJ_per_mol": 71, "log10_of_the_prefactor_of_exp(−ΔH/RT)_per_s": 1.2}}, "300 °C": {"log10_of_the_rate_per_s": {"ωB97M-V": -5.1, "PBE0-D3(BJ)": -4.2, "r²SCAN-D4": -3.8, "ωB97M(2)": -5.3}, "spread_across_methods_in_powers_of_ten": 1.6, "in_ωB97M-V": {"set_by": "the saddle", "ΔH_kJ_per_mol": 71, "log10_of_the_prefactor_of_exp(−ΔH/RT)_per_s": 1.4}}, "400 °C": {"log10_of_the_rate_per_s": {"ωB97M-V": -4.1, "PBE0-D3(BJ)": -3.3, "r²SCAN-D4": -2.9, "ωB97M(2)": -4.3}, "spread_across_methods_in_powers_of_ten": 1.3, "in_ωB97M-V": {"set_by": "the saddle", "ΔH_kJ_per_mol": 72, "log10_of_the_prefactor_of_exp(−ΔH/RT)_per_s": 1.5}}}, "species": [{"species": "Ru(tBu-amd)2(CO)2", "name": "dicarbonylbis(N,N'-di-tert-butylacetamidinato)ruthenium", "formula": "C22H42N4O2Ru", "spin": "singlet", "spins_tried": ["singlet", "triplet", "quintet"], "starts_relaxed": {"by the learned potential": 60, "by DFT, until clearly higher": 4}, "in_PBE0-D3(BJ)": {"bonds_to_the_centre": [{"ligand": "tBu-amd", "count": 2, "binds": "by 2 of its 2 possible donor atoms", "distances_Å": {"Ru–N": [2.116, 2.152]}, "sum_of_those_bonds'_orders": 0.81, "ligand's_intrinsic_charge_e": -0.33}, {"ligand": "CO", "count": 2, "distances_Å": {"Ru–C": 1.851}, "bond_order": 1.08, "relaxed_force_constant_N_per_m": 330, "ligand's_intrinsic_charge_e": -0.07}], "angles_degrees": {"C–Ru–C": [91], "C–Ru–N": [87, 91, 106, 167], "N–Ru–N": [61, 89, 104, 105, 161]}, "centre's_charge_e": {"intrinsic": 0.79, "Bader": 1.21}, "dipole_moment_D": 2.65, "highest_filled_level_eV": -5.44, "orbital_gap_eV": 5.08, "zero_point_energy_kJ_per_mol": 1629.2, "entropy_at_298_K_J_per_mol_K": 861, "strongest_harmonic_infrared_bands_[cm⁻¹,km/mol]": [[1240, 331], [1567, 511], [1579, 214], [2048, 738], [2116, 592]], "atoms_Å": "Ru 0.000 0.000 0.000; C -1.076 0.871 3.263; C -0.493 -0.535 3.309; C -1.641 -1.500 3.617; C 0.555 -0.547 4.427; N 0.079 -0.802 1.996; C 0.809 -1.843 1.632; C 1.252 -2.947 2.546; N 1.120 -1.761 0.347; C 1.762 -2.774 -0.487; C 1.983 -2.167 -1.868; C 0.863 -4.001 -0.666; C 3.141 -3.186 0.044; H -1.549 1.116 4.215; H -0.294 1.602 3.057; H -1.816 0.946 2.469; H -1.313 -2.537 3.683; H -2.394 -1.439 2.829; H -2.117 -1.240 4.566; H 1.396 0.092 4.154; H 0.941 -1.540 4.649; H 0.116 -0.155 5.347; H 1.339 -3.888 2.014; H 2.229 -2.711 2.973; H 0.553 -3.085 3.363; H 1.033 -1.942 -2.350; H 2.565 -1.246 -1.804; H 2.524 -2.871 -2.502; H -0.102 -3.701 -1.075; H 1.321 -4.711 -1.359; H 0.679 -4.526 0.271; H 3.770 -2.307 0.188; H 3.094 -3.726 0.987; H 3.630 -3.838 -0.682; C 2.920 2.529 2.263; C 2.709 1.815 0.924; C 3.415 2.555 -0.216; C 3.354 0.441 1.045; N 1.300 1.599 0.619; C 0.340 2.507 0.560; C 0.516 3.969 0.844; N -0.813 1.937 0.242; C -2.072 2.593 -0.102; C -1.958 3.358 -1.425; C -2.580 3.517 1.012; C -3.125 1.508 -0.292; H 2.609 3.571 2.253; H 3.979 2.506 2.530; H 2.362 2.015 3.047; H 3.031 3.563 -0.369; H 3.283 2.004 -1.149; H 4.486 2.634 -0.015; H 2.893 -0.127 1.853; H 3.217 -0.121 0.124; H 4.422 0.541 1.245; H 1.536 4.287 0.663; H -0.139 4.571 0.223; H 0.275 4.179 1.888; H -1.633 2.685 -2.220; H -1.245 4.181 -1.372; H -2.927 3.776 -1.708; H -1.960 4.399 1.153; H -2.628 2.980 1.959; H -3.587 3.863 0.766; H -3.209 0.883 0.598; H -4.098 1.962 -0.486; H -2.878 0.870 -1.140; C -1.421 -1.107 -0.427; O -2.292 -1.805 -0.683; C 0.255 0.432 -1.782; O 0.409 0.715 -2.881"}}, {"species": "NH3", "name": "ammonia", "formula": "H3N", "smiles": "N", "spin": "singlet"}, {"species": "Ru(NH2)(tBu-amd)(CO)2", "name": "amidodicarbonyl(N,N'-di-tert-butylacetamidinato)ruthenium", "formula": "C12H23N3O2Ru", "spin": "singlet", "spins_tried": ["singlet", "triplet", "quintet"], "starts_relaxed": {"by the learned potential": 46, "by DFT, until clearly higher": 8}, "in_PBE0-D3(BJ)": {"bonds_to_the_centre": [{"ligand": "NH2", "count": 1, "distances_Å": {"Ru–N": 1.938}, "bond_order": 0.83, "relaxed_force_constant_N_per_m": 290, "ligand's_intrinsic_charge_e": -0.34}, {"ligand": "tBu-amd", "count": 1, "binds": "by 2 of its 2 possible donor atoms", "distances_Å": {"Ru–N": [2.124, 2.152]}, "sum_of_those_bonds'_orders": 0.81, "ligand's_intrinsic_charge_e": -0.32}, {"ligand": "CO", "count": 1, "distances_Å": {"Ru–C": 1.818}, "bond_order": 1.22, "relaxed_force_constant_N_per_m": 319, "ligand's_intrinsic_charge_e": -0.08}, {"ligand": "CO", "count": 1, "distances_Å": {"Ru–C": 1.865}, "bond_order": 1.04, "relaxed_force_constant_N_per_m": 320, "ligand's_intrinsic_charge_e": -0.07}], "angles_degrees": {"C–Ru–C": [89], "C–Ru–N": [90, 94, 108, 125, 169], "N–Ru–N": [61, 97, 142]}, "centre's_charge_e": {"intrinsic": 0.8, "Bader": 1.15}, "dipole_moment_D": 3.17, "highest_filled_level_eV": -5.72, "orbital_gap_eV": 4.23, "zero_point_energy_kJ_per_mol": 909.2, "entropy_at_298_K_J_per_mol_K": 631, "strongest_harmonic_infrared_bands_[cm⁻¹,km/mol]": [[1238, 159], [1546, 339], [2043, 839], [2118, 748], [3137, 138]], "atoms_Å": "Ru 0.000 0.000 0.000; N 0.761 -0.210 1.770; H 0.749 0.544 2.442; H 1.464 -0.881 2.042; C -2.538 3.231 1.956; C -1.306 2.902 1.106; C -0.106 2.906 2.047; C -1.066 3.982 0.048; N -1.377 1.579 0.489; C -2.297 1.161 -0.379; C -3.634 1.805 -0.587; N -1.868 0.078 -1.007; C -2.580 -0.755 -1.973; C -3.905 -1.278 -1.410; C -2.783 -0.010 -3.296; C -1.708 -1.970 -2.268; H -3.425 3.444 1.363; H -2.336 4.114 2.566; H -2.761 2.399 2.626; H 0.800 2.603 1.520; H 0.048 3.906 2.453; H -0.276 2.228 2.886; H -0.972 4.965 0.516; H -0.144 3.774 -0.497; H -1.877 4.037 -0.679; H -4.115 1.449 -1.489; H -4.286 1.588 0.261; H -3.535 2.885 -0.659; H -4.636 -0.492 -1.235; H -4.349 -1.992 -2.108; H -3.727 -1.793 -0.464; H -3.223 -0.676 -4.042; H -3.435 0.857 -3.200; H -1.820 0.337 -3.674; H -0.750 -1.666 -2.691; H -1.523 -2.546 -1.361; H -2.207 -2.619 -2.989; C 0.783 0.922 -1.357; O 1.356 1.532 -2.143; C 0.898 -1.537 -0.556; O 1.464 -2.464 -0.912"}}, {"species": "HtBu-amd", "name": "N,N'-di-tert-butylacetamidine", "formula": "C10H22N2", "smiles": "CC(=NC(C)(C)C)NC(C)(C)C", "spin": "singlet"}], "run_times": ["search over shapes, conformers and spins, with the learned potential OrbMol-v2, 4 runs (4 to 71 atoms): 11 to 2,358 s each on 4 vCPUs (AMD EPYC).", "PBE0-D3(BJ) relaxations and vibrations, in the DFT code (71 atoms): 194 s on one H200.", "single points in four functionals, with PBE0's charges and bond orders, in the DFT code, 2 runs (71 to 75 atoms): 73 to 79 s each on one H200.", "PBE0-D3(BJ) relaxations and vibrations, in the DFT code (4 atoms): 7 s on 4 vCPUs (AMD EPYC).", "single points in four functionals, with PBE0's charges and bond orders, in the DFT code, 2 runs (4 atoms): 7 to 15 s each on 4 vCPUs (AMD EPYC).", "PBE0-D3(BJ) relaxations and vibrations, in the DFT code, 2 runs (34 to 41 atoms): 141 to 2,740 s each on 16 vCPUs (AMD EPYC).", "single points in four functionals, with PBE0's charges and bond orders, in the DFT code, 4 runs (34 to 41 atoms): 140 to 694 s each on 16 vCPUs (AMD EPYC, Intel Xeon).", "PBE0 single points without and with spin–orbit coupling, in the DFT code, 2 runs (71 to 75 atoms): 70 to 93 s each on 32 vCPUs (AMD EPYC).", "PBE0 single points without and with spin–orbit coupling, in the DFT code (4 atoms): 3 s on 4 vCPUs (AMD EPYC).", "PBE0 single points without and with spin–orbit coupling, in the DFT code (41 atoms): 57 s on 16 vCPUs (AMD EPYC).", "PBE0 single points without and with spin–orbit coupling, in the DFT code (34 atoms): 24 s on 8 vCPUs (AMD EPYC).", "search for the saddle point, with the learned potential OrbMol-v2 (75 atoms): 7,491 s on 4 vCPUs (AMD EPYC).", "PBE0-D3(BJ) saddle search and vibrations, in the DFT code (75 atoms): 86 s on one H100.", "ωB97M-V relaxation and vibrations, in the DFT code, 3 runs (34 to 71 atoms): 258 to 1,648 s each on 32 vCPUs (AMD EPYC).", "single points in four functionals, with PBE0's charges and bond orders, in the DFT code (71 atoms): 84 s on one H100.", "ωB97M-V relaxation and vibrations, in the DFT code (4 atoms): 12 s on 4 vCPUs (AMD EPYC)."]}